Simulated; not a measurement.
{"formula": "MnFe2", "space_group": "Immm", "property": "orbital make-up of the electronic states", "method": {"name": "r²SCAN, with Löwdin's projections of the states", "program": "our DFT code", "known_error": "In our tests on 61 crystals, our DFT code and VASP agreed within 0.05 eV on a centre and 1 point on a share nine times in ten, but another choice of orbitals often changes a share by 10 to 60% of itself, and typically moves a centre by 0.1 eV, or by 0.3 for an early metal's d and 0.7 for a metal's p."}, "notes": ["Our DFT code projects the states on free atoms' orbitals, made orthogonal by Löwdin's method, and our own script averages over energy, so counts and shares are approximate.", "A shell's centre is the mean energy of the middle 80% of its filled states, over all its element's atoms, and its marks are the means around their 10% and 90% points. Its count includes its share of the bonds, so a formally empty shell has one too.", "Energies are from the Fermi level, and states are counted down to −12 eV. A shell may have gaps between its marks, so its centre is a mean and needn't be a level. Weight in a distant band can pull a mark far out, and the centre too.", "Densities of states are of both spins, and are converged to about 5%, except beside narrow peaks and in dips. Those at the Fermi level are averaged over about 0.1 eV, so beside a steep edge they take in its tail.", "The rest of the states lies in shells that aren't named, such as most elements' outer s, or in no orbital, as between the atoms. Most metals' empty p shells aren't projected on, so their neighbours' counts and shares take in part of that weight.", "The remaining notes are on the crystal's structure and ground state.", "r²SCAN puts the magnetic metals Cr, Fe and Co too low in energy beside many of their compounds, so one that has been made can seem unstable, most of all where that element is among its competing phases.", "A non-collinear magnetic order, of which none was calculated, may be lower.", "r²SCAN can give a metal moments that are too large, or that the real one lacks, and can choose the wrong order.", "r²SCAN's large moments on Mn made several metals' volumes over 5% too large in our tests."], "caution": "The crystal's structure or ground state is in some doubt; see the notes after the results.", "structure": {"cell": {"a": 2.554, "b": 3.865, "c": 7.582}, "sites": [["Mn", "2a", 0, 0, 0], ["Fe", "4i", 0, 0, 0.3384]], "relaxed_in": "r²SCAN", "starting_structure": "a calculated one from the Alexandria database"}, "values": {"filled_shells": {"Mn 3d": {"electrons_per_atom": 5.7, "centre_eV": -2.71, "lower_mark_eV": -4.7, "upper_mark_eV": -1.0}, "Fe 3d": {"electrons_per_atom": 6.7, "centre_eV": -2.82, "lower_mark_eV": -4.7, "upper_mark_eV": -0.9}}, "states_at_the_fermi_level_per_eV_per_atom": 0.67, "mean_states_per_eV_per_atom_in_ranges_from_the_fermi_level": {"−1.5 to 0 eV": 0.96, "−0.3 to 0 eV": 0.56, "0 to 0.3 eV": 0.75, "0 to 1.5 eV": 1.04}, "shares_at_the_fermi_level_percent": {"Fe 3d": 58, "Mn 3d": 25, "the rest": 17}, "states_at_the_fermi_level_per_eV_per_atom_of_its_element": {"Mn 3d": 0.51, "Fe 3d": 0.58}}, "ground_state": {"method": "r²SCAN", "program": "our DFT code", "energy_above_hull_meV_per_atom": 140, "magnetic_order": "antiferromagnetic"}, "notes_on_the_results": {"notes": ["Within 1.5 eV of the Fermi level the density of states, per eV and atom and averaged over about 0.1 eV, is highest (1.55) at +1.10 eV. Within 1.5 eV of the Fermi level it is lowest (0.52) at −0.20 eV.", "The remaining notes are on the crystal's structure and ground state.", "In its magnetic order, a distortion shifts atoms by up to 0.02 Å, which is averaged out in the structure that is given."]}, "run_times": {"this_property": ["Our DFT code, r²SCAN single point with density of states (12 atoms, 350 k-points, 2,106-point k-mesh for the density of states, spin-polarised): 48 s on 16 vCPUs (AMD EPYC)."]}}